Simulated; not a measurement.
{"material": "A free film of polar orthorhombic (Pca2₁) Hf0.5Zr0.5O2 with (111) faces, 8 layers of cations thick, at its crystal's own lattice, with 4 × (H2O taken up) on each face of the cell", "series": ["A free film of polar orthorhombic (Pca2₁) Hf0.5Zr0.5O2 with (111) faces, 8 layers of cations thick, at its crystal's own lattice, with both faces ended alike. What changes is the ending.", "A free film of polar orthorhombic (Pca2₁) Hf0.5Zr0.5O2 with (111) faces, at its crystal's own lattice, with 4 × (H2O taken up) on each face of the cell. What changes is the thickness.", "A free film of polar orthorhombic (Pca2₁) Hf0.5Zr0.5O2 with (111) faces, 8 layers of cations thick, at its crystal's own lattice, with 4 × (H2O taken up) on each face of the cell. What changes is what cancels the polarisation's bound charge.", "A free film of a compound in the phase polar orthorhombic (Pca2₁) with (111) faces, 8 layers of cations thick, at its crystal's own lattice, with 4 × (H2O taken up) on each face of the cell. What changes is the compound.", "A free film of Hf0.5Zr0.5O2 with faces that come from the fluorite cube's {111}, 8 layers of cations thick, at its crystal's own lattice, with 4 × (H2O taken up) on each face of the cell. What changes is the phase and its face."], "method": "Plane-wave PAW DFT in VASP 6.6.1, with static nuclei and a 600 eV cutoff, on a neutral periodic film of Zr16Hf16O72H16 with 14 Å of vacuum and a dipole correction. It was cut from the crystal's r²SCAN+rVV10 structure (indexed on a cell of 5.248, 5.039 and 5.061 Å at 90.0°, 90.2° and 90.0°), with a face of 7.142 × 7.275 Å at 60.9°. Hf and Zr fill alternate planes, which cross the film. Energies are on a 1×2 k-mesh that is shifted off Γ. Levels are on a 2×2 one with Γ, which can miss a band's edge, and so are HSE06's energies, as differences from r²SCAN+rVV10's. One-shot HSE06 is HSE06's energy and levels on r²SCAN+rVV10's orbitals, without self-consistency. There is no vibrational energy, substrate or electrode. The learned potential PET-MAD, with an electrostatic term of ours, relaxed 1523 arrangements of a face on 1 cut of the crystal, with the inside held, and then 48 whole films. It also relaxed 2 starts made from the forms that like films take at another thickness or strain, in a smaller cell or in a like compound, or from its own with Hf and Zr exchanged. With steps from PET-MAD, r²SCAN+rVV10 relaxed 3 structures, and this is the lowest that keeps the phase. The others ended +0.00 and +0.01 eV from it. No larger cell was searched, and no other phase unless this film or a like one fell into it. Every atom was free, with no symmetry. The other functionals' values are single points on that structure and on its crystal's. By our own marks, a film keeps its phase if at most a twentieth of its middle layers' bonds break, as few are new, and as vectors they lie within 0.35 Å of the crystal's on average. A bond that moves by over 1.2 Å counts as broken.", "known_errors": ["r²SCAN+rVV10's adsorption energies of water, with no vibrations, against 10 heats measured on oxides' powders: 39% off on average (our mark is 25%), and 10 are too large in size; the changes between them are 59% off (mark 50%), and 26 of 33 go the right way. This missed our marks.", "r²SCAN+rVV10's adsorption energies of water and ammonia, with no vibrations, against 6 from thermal desorption off single faces of TiO2 and MgO: 24% off on average (our mark is 25%), and 5 are too large in size; the changes between them are 40% off (mark 50%), and 6 of 6 go the right way. This met our marks.", "r²SCAN+rVV10's surface energies with water, against 7 measured on powders: 62% off on average (our mark is 25%), and 0 are too large in size; the changes between them are 92% off (mark 50%), and 13 of 17 go the right way. This missed our marks.", "The crystals' ionisation energies in HSE06, one-shot or self-consistent, against 9 from photoemission on oxides and GaN: 7% off on average (our mark is 10%), and 3 are too large in size; the changes between them are 71% off (mark 50%), and 24 of 27 go the right way. This missed our marks.", "A search with twice the effort, from another seed, found a lower form, by over 0.02 J/m², in 3 of 34 films with an ending or moved ions that keep their phase. The largest gain was 0.09 J/m², or 8% of their mean surface energy.", "The records give the forms so found, but a film with no such start may have missed as much.", "With hydrogen on the faces, the levels depend on which of several nearly tied arrangements is lowest. In 33 of our first 94 watered films with several forms, those within 0.1 eV of each other differed by over 0.5 eV in the vacuum's step, and by up to 1.9 eV, or 30% of an ionisation energy.", "In PBEsol, Quantum ESPRESSO's energies for each area differ from VASP's by 1.1% on average, in 82 of our bare films.", "On average over the 306 of our bare Hf0.5Zr0.5O2 films that had both, one-shot HSE06 differs from self-consistent HSE06 by 0.2% in the energy for each area, +0.05 eV (+0.6%) in the ionisation energy and +0.13 eV (+2.4%) in the gap."], "doubts": ["Some of these results are doubtful; see the notes after them."], "thickness_at_the_crystal's_density_nm": 2.36, "r²SCAN+rVV10_phase": "Of the 137 bonds that its middle has as cut, it has broken 0, and it has made 0 new. As vectors they lie 0.11 Å from the crystal's. The coordination there is 6.6. So it keeps its phase.", "energies": {"about": "The film's energy over that of its crystal and the gases, for the area of its two faces, so it's their mean. The cell takes up 8 H2O, as free molecules at 0 K.", "excess_energy_J_per_m2": {"r²SCAN+rVV10": -0.082, "r²SCAN": -0.131, "PBEsol": -0.192, "LDA": -0.507, "one-shot HSE06": -0.017}, "the_compound's_usual_phase": "monoclinic (P2₁/c)", "the_film's_energy_over_that_phase's_crystal_and_the_gases_meV_per_cation": {"r²SCAN+rVV10": 24.1, "r²SCAN": 31.5, "PBEsol": 21.3, "LDA": -46.5, "one-shot HSE06": 63.1}, "its_own_crystal's_part_of_that_meV_per_cation": {"r²SCAN+rVV10": 38.7, "r²SCAN": 54.6, "PBEsol": 55.2, "LDA": 43.3, "one-shot HSE06": 66.1}, "coverage": "8.81 × (H2O taken up) per nm²", "energy_of_the_change_from_the_bare_film_eV": {"for": "each (H2O taken up)", "r²SCAN+rVV10": -1.302, "r²SCAN": -1.155, "PBEsol": -1.155, "LDA": -1.552, "one-shot HSE06": -0.985, "methods_agree_on_the_sign": "yes"}}, "r²SCAN+rVV10_stress": {"about": "The film's stress beyond its crystal's, as the mean of its two faces. It's positive where a face would shrink, and x is along the cell's first axis.", "excess_stress_N_per_m": {"xx": -1.78, "yy": -0.79, "xy": -0.33}}, "r²SCAN+rVV10_polarisation": {"the_crystal's_bound_charge_by_formal_charges": "0.87 e on each face of the cell (31 μC/cm²), positive on the bottom", "cations'_mean_shift_against_the_anions_along_x_y_and_the_normal_A": {"in_the_crystal": [0.204, -0.127, -0.16], "in_the_film's_middle": [0.196, -0.107, -0.057]}, "about_that_shift": "The film's is the crystal's, plus the mean change in each middle cation's offset from the centre of the 8 anions that are its nearest in the unstrained crystal.", "that_shift_in_the_middle_along_the_crystal's_as_percent_of_it": 75}, "levels_eV": {"the_top's_vacuum_over_the_bottom's": {"r²SCAN+rVV10": 4.34, "r²SCAN": 4.34, "PBEsol": 4.03, "LDA": 4.06}, "about_the_edges": "Against the vacuum beside each face. The film's own edges are its last filled and first empty levels, wherever in the film they lie. The crystal's edges are those of the bulk, placed by the mean potential at the middle layers' cations, so they leave out surface states and confinement.", "the_film's_own_edges": {"r²SCAN+rVV10": {"top": {"ionisation_energy": 7.63, "electron_affinity": 5.43}, "bottom": {"ionisation_energy": 3.29, "electron_affinity": 1.1}, "gap": 2.2}, "one-shot HSE06": {"top": {"ionisation_energy": 8.41, "electron_affinity": 5.16}, "bottom": {"ionisation_energy": 4.08, "electron_affinity": 0.83}, "gap": 3.25}}, "the_crystal's_edges": {"r²SCAN+rVV10": {"top": {"ionisation_energy": 8.88, "electron_affinity": 4.33}, "bottom": {"ionisation_energy": 4.55, "electron_affinity": 0.0}, "gap": 4.55}, "one-shot HSE06": {"top": {"ionisation_energy": 9.63, "electron_affinity": 3.85}, "bottom": {"ionisation_energy": 5.29, "electron_affinity": -0.48}, "gap": 5.78}}, "change_in_the_crystal's_ionisation_energy_from_the_bare_film_as_the_faces'_mean": {"r²SCAN+rVV10": -0.6, "one-shot HSE06": -0.59, "methods_agree_on_the_sign": "yes"}}, "r²SCAN+rVV10_structure": {"about": "Coordinations are Hoppe's effective ones, with their weighted bond lengths. An anion's charge is Bader's, with its hydrogens'. A face's anions are those down to 1.2 Å under its outer layer of cations.", "space_group_within_0.05_A": "P1", "its_cut_leaves_two_like_faces": false, "the_crystal": {"coordination": 6.8, "bond_A": 2.139, "bader_charge_e": 2.67, "anions": ["4 O on 3 cations at 2.11 Å, -1.33 e", "4 O on 4 cations at 2.18 Å, -1.35 e"]}, "layers_of_cations_from_the_top": {"coordination": [6.7, 6.6, 6.6, 6.6, 6.6, 6.6, 6.5, 6.4], "bond_A": [2.137, 2.132, 2.131, 2.131, 2.131, 2.13, 2.129, 2.125], "bader_charge_e": [2.68, 2.67, 2.67, 2.67, 2.67, 2.67, 2.67, 2.67]}, "spacings_between_them_A": [2.955, 2.967, 2.968, 2.967, 2.966, 2.968, 2.975], "their_changes_from_the_crystal's_percent": [0.2, 0.6, 0.7, 0.6, 0.6, 0.6, 0.9], "each_face's_anions_and_any_foreign_ones_inside": {"top": ["4 O on 3 cations at 2.11 Å, -1.32 e", "2 O on 4 cations at 2.18 Å, -1.34 e", "2 OH on 1 cation at 2.09 Å, -0.67 e", "2 OH on 2 cations at 2.14 Å, -0.69 e", "1 OH2 on 0 cations, +0.01 e", "1 OH2 on 1 cation at 2.27 Å, +0.01 e"], "bottom": ["4 O on 3 cations at 2.11 Å, -1.32 e", "2 O on 4 cations at 2.19 Å, -1.34 e", "2 OH on 1 cation at 2.14 Å, -0.71 e", "1 OH on 2 cations at 2.20 Å, -0.71 e", "1 OH on 3 cations at 2.29 Å, -0.70 e", "2 OH2 on 1 cation at 2.42 Å, -0.01 e"]}, "cell_A": [[7.142, 0.0, 0.0], [3.541, 6.355, 0.0], [0.0, 0.0, 41.2]], "fractional_positions": {"O": "0.1473 0.6421 0.8301; 0.0313 0.9943 0.8035; 0.4914 0.4002 0.7935; 0.8874 0.5526 0.7915; 0.2825 0.1983 0.7743; 0.7547 0.9215 0.7675; 0.3442 0.8070 0.7588; 0.8262 0.2659 0.7537; 0.1572 0.6004 0.7462; 0.6982 0.6338 0.7288; 0.1594 0.1286 0.7211; 0.5291 0.2172 0.7197; 0.9506 0.9071 0.7015; 0.4284 0.5919 0.6926; 0.0114 0.4893 0.6899; 0.4961 0.9395 0.6869; 0.8268 0.2859 0.6717; 0.3575 0.3041 0.6567; 0.8123 0.8182 0.6502; 0.1998 0.9024 0.6474; 0.6131 0.5929 0.6281; 0.0841 0.2818 0.6203; 0.6698 0.1768 0.6178; 0.1582 0.6255 0.6170; 0.4843 0.9727 0.6001; 0.0163 0.9866 0.5849; 0.4683 0.5019 0.5777; 0.8619 0.5887 0.5753; 0.2713 0.2772 0.5562; 0.7424 0.9675 0.5485; 0.3289 0.8613 0.5461; 0.8172 0.3109 0.5449; 0.1438 0.6576 0.5277; 0.6754 0.6716 0.5128; 0.1271 0.1861 0.5057; 0.5209 0.2733 0.5033; 0.9298 0.9620 0.4842; 0.4015 0.6523 0.4764; 0.9877 0.5459 0.4740; 0.4762 0.9956 0.4729; 0.8026 0.3423 0.4557; 0.3342 0.3562 0.4409; 0.7861 0.8709 0.4337; 0.1791 0.9582 0.4313; 0.5879 0.6471 0.4122; 0.0614 0.3355 0.4044; 0.6462 0.2305 0.4020; 0.1353 0.6801 0.4010; 0.4616 0.0269 0.3833; 0.9923 0.0405 0.3686; 0.4455 0.5565 0.3618; 0.8384 0.6423 0.3596; 0.2479 0.3326 0.3401; 0.7210 0.0175 0.3322; 0.3014 0.9184 0.3296; 0.7959 0.3638 0.3292; 0.1205 0.7115 0.3123; 0.6490 0.7251 0.2973; 0.1032 0.2443 0.2894; 0.5056 0.3243 0.2881; 0.9089 0.0118 0.2668; 0.3739 0.7114 0.2599; 0.9597 0.6085 0.2585; 0.4550 0.0482 0.2569; 0.7715 0.4030 0.2400; 0.3072 0.4078 0.2284; 0.7730 0.9196 0.2162; 0.1324 0.0321 0.2133; 0.5564 0.7452 0.1956; 0.9837 0.4574 0.1888; 0.6121 0.2907 0.1855; 0.1963 0.6758 0.1842", "H": "0.2873 0.5490 0.8201; 0.0514 0.5985 0.8198; 0.0815 0.8553 0.8162; 0.1380 0.0382 0.8067; 0.7968 0.5095 0.8027; 0.6272 0.2847 0.8004; 0.3505 0.2663 0.7867; 0.7975 0.7921 0.7811; 0.2617 0.9708 0.2000; 0.7271 0.9312 0.1939; 0.4654 0.6889 0.1883; 0.8297 0.5611 0.1870; 0.0641 0.5311 0.1823; 0.4703 0.4135 0.1819; 0.7188 0.3301 0.1796; 0.1355 0.7952 0.1699", "Hf": "0.0228 0.9430 0.7493; 0.0109 0.4207 0.7462; 0.6898 0.6201 0.6762; 0.6731 0.1154 0.6752; 0.3476 0.3081 0.6043; 0.3334 0.7980 0.6024; 0.0059 0.9923 0.5324; 0.9931 0.4830 0.5304; 0.6647 0.6774 0.4603; 0.6521 0.1674 0.4583; 0.3234 0.3621 0.3884; 0.3096 0.8536 0.3863; 0.9795 0.0463 0.3154; 0.9676 0.5397 0.3147; 0.6395 0.7325 0.2450; 0.6259 0.2240 0.2427", "Zr": "0.5038 0.4844 0.7453; 0.4895 0.9648 0.7393; 0.1677 0.1647 0.6716; 0.1552 0.6558 0.6703; 0.8255 0.8493 0.6006; 0.8138 0.3407 0.5979; 0.4848 0.5341 0.5282; 0.4732 0.0255 0.5260; 0.1435 0.2187 0.4563; 0.1319 0.7104 0.4541; 0.8031 0.9035 0.3842; 0.7912 0.3942 0.3820; 0.4594 0.5887 0.3126; 0.4487 0.0802 0.3102; 0.1149 0.2849 0.2409; 0.1199 0.7510 0.2354"}}, "notes_on_the_results": {"doubts": ["By formal charges, the crystal's polarisation and any moved ions leave over 11 μC/cm² on each face. So its energy and stress include those of the field and the changed polarisation throughout it, and aren't its faces' own.", "Some of its molecules are on no cation, and can turn at little cost, so its levels and the vacuum's step are those of just one of many nearly tied arrangements."]}, "run_times": ["a crystal's r²SCAN+rVV10 relaxation in VASP, with steps from PET-MAD, 2 runs (12 atoms): 255 to 281 s each on 16 vCPUs (AMD EPYC, Intel Xeon).", "a search of the faces with the learned potential PET-MAD, 5 runs (96 to 120 atoms): 267 to 1,482 s each on 16 vCPUs (AMD EPYC, Intel Xeon).", "a film's r²SCAN+rVV10 relaxation in VASP, with steps from PET-MAD, 15 runs (96 to 120 atoms): 574 to 5,866 s each on 32 vCPUs (AMD EPYC, Intel Xeon).", "relaxations with the learned potential PET-MAD, 3 runs (96 to 120 atoms): 51 to 62 s each on 8 vCPUs (AMD EPYC, Intel Xeon).", "a film's single points in VASP, in r²SCAN+rVV10, r²SCAN, PBEsol and the LDA, with Bader's charges by critic2, 2 runs (96 to 120 atoms): 2,757 to 2,905 s each on 32 vCPUs (AMD EPYC).", "a film's one-shot HSE06 single point in VASP, after one in r²SCAN+rVV10, 2 runs (96 to 120 atoms): 3,927 to 5,059 s each on 32 vCPUs (Intel Xeon).", "a crystal's single points in VASP, in r²SCAN+rVV10, r²SCAN, PBEsol and the LDA, with Bader's charges by critic2 (12 atoms): 248 s on 8 vCPUs (AMD EPYC).", "a crystal's one-shot HSE06 single point in VASP, after one in r²SCAN+rVV10, 3 runs (12 atoms): 174 to 248 s each on 8 vCPUs (AMD EPYC).", "a crystal's single points in VASP, in r²SCAN+rVV10, r²SCAN, PBEsol and the LDA, with Bader's charges by critic2, 2 runs (12 atoms): 169 to 322 s each on 16 vCPUs (AMD EPYC).", "a molecule's r²SCAN+rVV10 relaxation in VASP, and its single points in the other functionals (3 atoms): 457 s on 16 vCPUs (AMD EPYC)."]}